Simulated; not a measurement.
{"formula": "RbTl2In3Br6", "space_group": "C2/m", "property": "band gap", "method": {"name": "HSE06, without phonons or spin–orbit coupling, but for the values that name the coupling", "program": "dft", "known_error": "In our tests on 150 semiconductors to which it gave 1 to 4 eV, HSE06 missed the measured gap by 0.3 eV on average, and was up to about 1 eV too narrow in ionic ones."}, "notes": ["The change that spin–orbit coupling makes to the gap is from HSE06 made self-consistent with it.", "In our tests on five halides of Tl or Pb, HSE06's gap with the coupling was 0.4 to 1.0 eV narrower than the measured one.", "Coordinates of k are in the reciprocal axes of the conventional cell."], "values": {"band_gap_eV": 2.54, "gap_type": "direct", "valence_top_at": "zone-boundary point k = (0.5, 0.5, 0)", "conduction_bottom_at": "zone-boundary point k = (0.5, 0.5, 0)", "least_direct_gap_eV": 2.54, "band_gap_with_spin_orbit_eV": 2.4, "gap_type_with_spin_orbit": "indirect, but nearly direct", "least_direct_gap_with_spin_orbit_eV": 2.43}, "structure": {"cell": {"a": 20.295, "b": 4.695, "c": 9.345, "beta": 102.39}, "sites": [["Rb", "2a", 0, 0, 0], ["Tl", "4i", 0.3325, 0, 0.6514], ["In", "2c", 0, 0, 0.5], ["In", "4i", 0.333, 0, 0.1565], ["Br", "4i", 0.1664, 0, 0.6033], ["Br", "4i", 0.171, 0, 0.1034], ["Br", "4i", 0.5018, 0, 0.2572]], "relaxed_in": "r²SCAN+rVV10", "starting_structure": "a calculated one from the Alexandria database"}, "ground_state": {"method": "r²SCAN+rVV10", "program": "dft", "energy_above_hull_meV_per_atom": 60, "band_gap_eV": 2.11, "band_gap_with_spin_orbit_eV": 1.97, "magnetic_order": "none"}, "notes_on_the_results": {"notes": ["The conduction bands are as low at the zone-boundary point k = (1, 0, 0), to within 0.01 eV."]}, "run_times": {"this_property": ["HSE06 single point with band energies, 2 runs (12 atoms): 10 s (25 k-points, bands at 7 k-points) and 10 s (10 k-points, bands at 2 k-points) on 16 vCPUs.", "HSE06+SOC single point with band energies (12 atoms, 10 k-points, bands at 2 k-points): 1.8 min on 16 vCPUs (Intel Xeon).", "Together these used 33 vCPU-minutes."]}}